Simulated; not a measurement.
{"formula": "BaCuZn4", "space_group": "C2/m", "property": "plasma frequency and Fermi velocity", "method": {"name": "r²SCAN", "program": "The DFT code and BoltzTraP2 26.3.1", "known_error": "In our tests on 28 metals, its plasma frequencies missed the measured ones by 13% in the median and were mostly too high, most of all in the magnets Fe and FeSn, at 1.7 and 2.6 times the measured."}, "notes": ["BoltzTraP2 interpolated the bands from 5080 irreducible k-points. The sums over the Fermi surface are at 300 K, without spin–orbit coupling. The plasma frequency is Drude's, unscreened. All electrons are taken to have one mean free path λ, which isn't calculated. Correlations that make electrons heavier are left out."], "structure": {"cell": {"a": 16.07, "b": 6.568, "c": 4.786, "beta": 102.54}, "sites": [["Ba", "4i", 0.2192, 0, 0.1663], ["Cu", "4i", 0.4512, 0, 0.247], ["Zn", "4g", 0, 0.1958, 0], ["Zn", "4i", 0.3868, 0, 0.7378], ["Zn", "8j", 0.0865, 0.186, 0.5519]], "relaxed_in": "r²SCAN", "starting_structure": "a calculated one from the Alexandria database"}, "values": {"plasma_frequency_eV": 3.93, "rms_fermi_velocity_1e5_m_per_s": 5.26, "resistivity_times_mean_free_path_1e-16_ohm_m2": 17.9, "lowest_plasma_frequency_eV": 2.21, "highest_plasma_frequency_eV": 4.6, "resistivity_times_mean_free_path_along_best_axis_1e-16_ohm_m2": 13.4, "resistivity_times_mean_free_path_along_worst_axis_1e-16_ohm_m2": 47.5}, "ground_state": {"method": "r²SCAN", "program": "dft", "energy_above_hull_meV_per_atom": 110, "magnetic_order": "none"}, "notes_on_the_results": {"notes": ["The plasma frequency is 4.60 eV along b, 4.51 along c and 2.21 normal to the bc plane, with a root mean square of 3.93. On their own k-mesh, these sums have 0.44 states per eV and atom at the Fermi level.", "The resistivity times λ is 13.4 × 10⁻¹⁶ Ω m² along c, 14.0 along b and 47.5 normal to the bc plane, with a harmonic mean of 17.9."]}, "run_times": {"this_property": ["r²SCAN single point with band energies, 12 runs (12 atoms, 192 k-points): from 20 s (bands at 95 k-points) to 2.1 min (bands at 1,693 k-points) on 16 vCPUs (Intel Xeon), summing to 11 min.", "BoltzTraP2, band interpolation and Boltzmann transport, 4 runs (12 atoms, 6 bands): from 3 s (95 irreducible k-points) to 18 s (1,860 irreducible k-points) on 4 vCPUs (AMD EPYC), summing to 31 s.", "BoltzTraP2, band interpolation and Boltzmann transport (12 atoms, 6 bands, 5,080 irreducible k-points): 64 s on 32 vCPUs (Intel Xeon).", "Together these used 3.5 vCPU-hours."]}}